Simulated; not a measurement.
{"formula": "Sr8NiIn2", "space_group": "C2/m", "property": "orbital make-up of the electronic states", "method": {"name": "r²SCAN, with Löwdin's projections of the states", "program": "our DFT code", "known_error": "In our tests on 61 crystals, our DFT code and VASP agreed within 0.05 eV on a centre and 1 point on a share nine times in ten, but another choice of orbitals often changes a share by 10 to 60% of itself, and typically moves a centre by 0.1 eV, or by 0.3 for an early metal's d and 0.7 for a metal's p."}, "notes": ["Our DFT code projects the states on free atoms' orbitals, made orthogonal by Löwdin's method, and our own script averages over energy, so counts and shares are approximate.", "A shell's centre is the mean energy of the middle 80% of its filled states, over all its element's atoms, and its marks are the means around their 10% and 90% points. Its count includes its share of the bonds, so a formally empty shell has one too.", "Energies are from the Fermi level, and states are counted down to −12 eV, or −17 for In 5s and In 5p. A shell may have gaps between its marks, so its centre is a mean and needn't be a level. Weight in a distant band can pull a mark far out, and the centre too.", "Densities of states are of both spins, and are converged to about 5%, except beside narrow peaks and in dips. Those at the Fermi level are averaged over about 0.1 eV, so beside a steep edge they take in its tail.", "The rest of the states lies in shells that aren't named, such as most elements' outer s, or in no orbital, as between the atoms. Most metals' empty p shells aren't projected on, so their neighbours' counts and shares take in part of that weight.", "The empty d shell of Sr is projected on for the shares, and not for the counts.", "The d shell of Sr is wide enough to take in part of the neighbours' states, so its weight at the Fermi level can be too high.", "These states are calculated without spin–orbit coupling, which would split In 5p.", "The remaining notes are on the crystal's structure and ground state.", "r²SCAN can give a metal moments that are too large, or that the real one lacks, and can choose the wrong order."], "caution": "The crystal's structure or ground state is in some doubt; see the notes after the results.", "values": {"filled_shells": {"Ni 3d": {"electrons_per_atom": 9.3, "centre_eV": -1.3, "lower_mark_eV": -1.5, "upper_mark_eV": -1.1}, "In 5s": {"electrons_per_atom": 1.7, "centre_eV": -5.14, "lower_mark_eV": -5.7, "upper_mark_eV": -2.7}, "In 5p": {"electrons_per_atom": 3.4, "centre_eV": -0.96, "lower_mark_eV": -2.0, "upper_mark_eV": -0.2}}, "states_at_the_fermi_level_per_eV_per_atom": 0.62, "mean_states_per_eV_per_atom_in_ranges_from_the_fermi_level": {"−1.5 to 0 eV": 1.22, "−0.3 to 0 eV": 0.75, "0 to 0.3 eV": 0.64, "0 to 1.5 eV": 1.04}, "shares_at_the_fermi_level_percent": {"Sr 4d": 56, "In 5p": 25, "Ni 3d": 1, "In 5s": 1, "the rest": 17}, "states_at_the_fermi_level_per_eV_per_atom_of_its_element": {"Sr 4d": 0.48, "Ni 3d": 0.084, "In 5s": 0.02, "In 5p": 0.84}}, "structure": {"cell": {"a": 24.154, "b": 4.548, "c": 8.84, "beta": 93.3}, "sites": [["Sr", "4i", 0.0992, 0, 0.5247], ["Sr", "4i", 0.1238, 0, 0.0176], ["Sr", "4i", 0.2663, 0, 0.3022], ["Sr", "4i", 0.4919, 0, 0.7813], ["Ni", "2a", 0, 0, 0], ["In", "4i", 0.3394, 0, 0.6944]], "relaxed_in": "r²SCAN", "starting_structure": "a calculated one from the Alexandria database"}, "ground_state": {"method": "r²SCAN", "program": "our DFT code", "energy_above_hull_meV_per_atom": 99, "magnetic_order": "ferromagnetic", "kind_of_order_is_decided_in_this_method": false}, "notes_on_the_results": {"notes": ["Within 1.5 eV of the Fermi level the density of states, per eV and atom and averaged over about 0.1 eV, is highest (2.88) at −1.30 eV. It stays above half of that from −1.53 to −1.12 eV, which reaches beyond those 1.5 eV. Within 1.5 eV of the Fermi level it is lowest (0.62) at +0.05 eV.", "The remaining notes are on the crystal's structure and ground state.", "The magnetic order is undecided, since a rougher run with opposed spins, which are slight within the atomic spheres, ended near or below parallel spins and wasn't followed up."]}, "run_times": {"this_property": ["Our DFT code, r²SCAN single point with density of states, 6 runs (11 atoms, 1,800-point k-mesh for the density of states, spin-polarised): from 11 min (864 k-points) to 44 min (256 k-points) on 16 vCPUs, summing to 2.5 h.", "Of these, the runs added for the analysis of the shells (methods run: r²SCAN) used 22 vCPU-hours.", "Of these, the runs added for the analysis of the Fermi level (methods run: r²SCAN) used 18 vCPU-hours.", "A calculation may also rest on runs that weren't added for it."]}}